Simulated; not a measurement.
{"formula": "ScAs", "space_group": "Fm-3m", "property": "Seebeck coefficient against doping and temperature", "of": {"carriers": "holes"}, "method": {"name": "Boltzmann equation at a constant relaxation time, on r²SCAN's bands with spin–orbit coupling", "program": "The DFT code and BoltzTraP2 26.3.1", "known_error": "In our tests on six undoped semimetals at 300 K, it had the wrong sign in four, and missed the measured coefficients by 9 to 177 μV/K. In later tests with the DFT code on ScAs and WSi₂, whose bands overlap by over 1 eV, it had the right signs, and missed their small coefficients by up to 7 μV/K. Our only test on a doped crystal whose bands overlap by over 0.1 eV in r²SCAN was Cu₃SbSe₄, which is really a semiconductor, and there it missed measured coefficients by up to 340 μV/K."}, "notes": ["Each mass is that of one parabolic band with as many holes and the same conductivity or Seebeck coefficient. Those are of the holes alone, and count the undoped crystal's own among them.", "While one sign of carrier conducts, the coefficient depends on how the relaxation time changes with energy, and not on its length. The second set of values has scattering in proportion to the density of states, which in doped crystals missed measurements by more, nearly always falling short, and sometimes had the wrong sign. Among undoped semimetals it had the measured sign in CoSi, NbP, NbAs, TaAs and ScAs, but on r²SCAN's bands not in Fe₂VAl.", "Doping only moves the Fermi level in the static crystal's bands, which is crude at 10²¹ per cm³. Phonon drag and polarons are left out, and whether the crystal can be so doped or so heated isn't calculated."], "caution": "Some of these results are doubtful; see the notes after them.", "structure": {"cell": {"a": 5.475}, "sites": [["Sc", "4a", 0, 0, 0], ["As", "4b", 0.5, 0.5, 0.5]], "relaxed_in": "r²SCAN", "starting_structure": "a measured one from the Crystallography Open Database"}, "values": {"net_doping_per_cm3": [1e+18, 1e+19, 1e+20, 1e+21], "seebeck_coefficient_microvolt_per_K": {"300 K": [-5, -5, -5, 0], "600 K": [-10, -10, -9, 0], "900 K": [-14, -13, -12, 2]}, "seebeck_coefficient_with_scattering_by_density_of_states_microvolt_per_K": {"300 K": [-1, -1, -1, -1], "600 K": [-2, -2, -2, -1], "900 K": [-3, -3, -3, 0]}, "conductivity_over_relaxation_time_1e18_per_ohm_m_s": {"300 K": [140, 130, 130, 130], "600 K": [140, 140, 130, 130], "900 K": [140, 140, 140, 130]}, "undoped_seebeck_coefficient_microvolt_per_K": {"300 K": -5, "600 K": -10, "900 K": -14}, "undoped_seebeck_coefficient_with_scattering_by_density_of_states_microvolt_per_K": {"300 K": -1, "600 K": -2, "900 K": -3}, "undoped_conductivity_over_relaxation_time_1e18_per_ohm_m_s": {"300 K": 140, "600 K": 140, "900 K": 140}, "undoped_carriers_of_each_sign_per_cm3": {"300 K": 6.6e+20, "600 K": 6.8e+20, "900 K": 7.1e+20}, "fermi_level_below_the_valence_band_top_eV": {"300 K": [0.87, 0.87, 0.89, 1.07], "600 K": [0.87, 0.87, 0.89, 1.07], "900 K": [0.87, 0.87, 0.89, 1.06]}, "conductivity_mass_in_electron_masses": {"300 K": [0.29, 0.29, 0.29, 0.35], "600 K": [0.29, 0.29, 0.3, 0.35], "900 K": [0.3, 0.3, 0.31, 0.36]}, "seebeck_mass_in_electron_masses": {"300 K": [0.43, 0.43, 0.43, 0.51], "600 K": [0.43, 0.43, 0.44, 0.52], "900 K": [0.44, 0.44, 0.45, 0.53]}, "highest_power_factor_over_relaxation_time_1e10_W_per_m_K2_s": {"600 K": 0.0021, "900 K": 0.05}, "doping_at_that_power_factor_per_cm3": {"600 K": 1e+21, "900 K": 1e+21}, "seebeck_coefficient_at_that_power_factor_microvolt_per_K": {"600 K": 0, "900 K": 2}, "overlap_of_these_bands_eV": 1.28}, "ground_state": {"method": "r²SCAN", "program": "dft", "energy_above_hull_meV_per_atom": 0, "magnetic_order": "none"}, "notes_on_the_results": {"notes": ["The undoped crystal's own electrons and holes change the coefficient by 10 μV/K or more up to 10²¹ per cm³ at 300 K, up to 10²¹ at 600 K and up to 10²¹ at 900 K, and the second set's often at heavier doping and lower temperature too. Those values, of which some even have their sign reversed, hang on the overlap, and on giving electrons and holes the same relaxation time. r²SCAN can close a real gap. HSE06 gives these bands no gap.", "The bands have an overlap of 1.28 eV, against an overlap of 1.16 eV without spin–orbit coupling. A narrow gap or an overlap can change much with the method, and these results with it.", "Within 0.3 eV of their top, the valence bands have maxima at Γ (one valley, shared by 2 bands).", "BoltzTraP2 interpolated the bands from 643 k-points that symmetry leaves distinct, and misses further points in and around the overlap by about 1 meV.", "If the real crystal has a gap, even HSE06 may leave it too narrow or closed, since the structure was relaxed without one, which can move the bonds that set it.", "The undoped values hang on the overlap, and the coefficient above all on the assumption that electrons and holes have the same relaxation time.", "The highest power factor is sought among the dopings of 10¹⁷ to 10²¹ per cm³ that give the coefficient the carriers' own sign, and leave the Fermi level within 0.5 eV of the overlap. At 600 and 900 K it is still rising at one of those limits. At 300 K there is no such doping. At 600 and 900 K its coefficient is under 100 μV/K in size, so the carriers' own conduction of heat would leave a poor thermoelectric."]}, "run_times": {"this_property": ["r²SCAN+SOC single point with band energies, 4 runs (2 atoms, 11×11×11 k-mesh): from 6 s (bands at 45 k-points) to 21 s (bands at 139 k-points) on 4 vCPUs (Intel Xeon), summing to 48 s.", "BoltzTraP2, band interpolation and Boltzmann transport (2 atoms, 8 bands, 643 irreducible k-points): 59 s on 4 vCPUs (AMD EPYC).", "BoltzTraP2, band interpolation and search for valleys (2 atoms, 8 bands, 643 irreducible k-points): 57 s on 4 vCPUs (AMD EPYC).", "Together these used 11 vCPU-minutes."]}}